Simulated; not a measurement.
{"formula": "MnTiS4", "space_group": "P2/m", "property": "electronic permittivity and Born charges", "method": {"name": "HSE06 perturbation theory, with the ions held, on the structure from r²SCAN+rVV10, in its magnetic order", "program": "dft", "known_error": "In our tests of HSE06 on 15 magnetic insulators, beside four in which it gave no value or didn't finish, the electronic permittivity was typically 6% from the measured one, and no crystal's mean error was much over 10%, except in two compounds of Eu, whose values were 20 and 51% too high, but no tested crystal was made of layers or chains."}, "notes": ["The structure's stability wasn't tested in HSE06.", "The remaining notes are on the crystal's structure and ground state.", "r²SCAN+rVV10 can choose the wrong magnetic order, or give one to a crystal that really has none."], "caution": "Some of these results are doubtful; see the notes after them.", "structure": {"cell": {"a": 5.794, "b": 3.376, "c": 6.183, "beta": 107.85}, "sites": [["Mn", "1a", 0, 0, 0], ["Ti", "1e", 0.5, 0.5, 0], ["S", "2m", 0.2486, 0, 0.7627], ["S", "2n", 0.2314, 0.5, 0.2312]], "relaxed_in": "r²SCAN+rVV10", "starting_structure": "a calculated one from the Alexandria database"}, "values": {"electronic_permittivity": null, "refractive_index": null, "principal_refractive_indices": null, "birefringence": null, "reflectance_below_the_gap": null, "electronic_polarisability_Å3_per_formula_unit": null, "electronic_permittivity_tensor": null, "born_charges_e": null}, "ground_state": {"method": "r²SCAN+rVV10", "program": "dft", "energy_above_hull_meV_per_atom": 32, "magnetic_order": "antiferromagnetic"}, "notes_on_the_results": {"notes": ["The numbers that follow are only as calculated, and are too unsure to count as results. The response to a field didn't converge with the k-points of our usual mesh, and a run on a finer one gave no result.", "Electronic permittivity ε∞, with the ions held: 15.75 along b, and from 5.20 to 14.85 in the plane of a and c, with a mean of 11.93. Well below the gap and above the vibrations, the mean gives a refractive index of 3.454, and the birefringence is 1.689. Light that passes straight through the layers has indices of 3.851 and 3.968, which differ by 0.117.", "Born charges in e, as means over directions: Mn +2.72 (principal values +0.41, +3.33 and +4.43), Ti +6.43 (principal values +1.22, +8.64 and +9.43), S1 −2.61 (principal values −3.75, −3.52 and −0.55), S2 −1.97 (principal values −2.86, −2.78 and −0.27).", "Where the gap without exact exchange is narrow or closed, as it is here, HSE06's electronic permittivity can be far off.", "The remaining notes are on the crystal's structure and ground state.", "Calculated moments can open a gap as narrow as this crystal's in one that is really a metal, as r²SCAN's do in TaSe₂, though a real gap may also be wider."]}, "run_times": {"this_property": ["HSE06 single point (12 atoms, 36 k-points, spin-polarised): 62 s on 16 vCPUs (Intel Xeon).", "HSE06 DFPT permittivity and Born charges with their ground state (12 atoms, 36 k-points, spin-polarised): 32 min on 32 vCPUs (AMD EPYC).", "PBEsol+U single point, 12 runs (12 atoms, spin-polarised): from 10 s (24 k-points, light settings) to 25 s (40 k-points) on 4 vCPUs (Intel Xeon), summing to 3.3 min.", "PBEsol+U single point (12 atoms, 400 k-points, spin-polarised): 12 s on 16 vCPUs (AMD EPYC).", "PBEsol+U search for the lowest filling of the orbitals, 2 runs (12 atoms, 12 k-points, spin-polarised, light settings): 7 to 28 s each on 4 vCPUs (Intel Xeon).", "PBEsol+U single point with band energies, 3 runs (12 atoms, 400 k-points, spin-polarised): from 10 s (bands at 15 k-points) to 22 s (bands at 288 k-points) on 16 vCPUs (AMD EPYC), summing to 46 s.", "HSE06 DFPT permittivity and Born charges with their ground state, unfinished (12 atoms, 150 k-points, spin-polarised): 10 h on 32 vCPUs (Intel Xeon).", "Together these used 338 vCPU-hours."]}}